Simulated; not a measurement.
{"formula": "SrRuO3", "space_group": "Pnma", "property": "a calculation that gave no result", "of": {"calculation": "a search for hops in a learned potential", "settings": {"ion": "O", "by": "interstitial"}}, "method": {"name": "a search for hops in a learned potential, for the crystal as relaxed in r²SCAN", "program": "UPET 0.3.1, and the DFT code"}, "notes": ["The remaining notes are on the crystal's structure and ground state.", "Without a U, r²SCAN can turn an insulating oxide or halide with moments into a metal.", "r²SCAN can give a metal moments that are too large, or that the real one lacks, and can choose the wrong order."], "caution": "The crystal's structure or ground state is in some doubt; see the notes after the results.", "structure": {"cell": {"a": 5.543, "b": 7.848, "c": 5.579}, "sites": [["Sr", "4c", 0.0227, 0.25, 0.4968], ["Ru", "4a", 0, 0, 0], ["O", "4c", 0.4957, 0.25, 0.556], ["O", "8d", 0.2206, 0.5291, 0.7208]], "relaxed_in": "r²SCAN", "starting_structure": "a calculated one from the Materials Project"}, "ground_state": {"method": "r²SCAN", "program": "dft", "energy_above_hull_meV_per_atom": 0, "magnetic_order": "ferromagnetic"}, "notes_on_the_results": {"notes": ["No barrier is given for interstitial O, since the search in the learned potential failed to reach the saddle of a hop that may decide the barrier. So DFT had no sound path to calculate. The search ran in the learned potential PET-OMat, in a supercell of 80 atoms that repeats every 11.1 Å, with the crystal's lattice held. The interstitial and its saddles were then relaxed again in a cell of 320 atoms (15.7 Å), whose energies are given. The interstitial can rest in several forms. Form A is at (0.30, 0.01, 0.09), with 1 Ru at 1.91 Å and 1 O at 1.43 Å. Form B, which is 0.01 eV lower, is at (0.10, 0.69, 0.12), with 1 Ru at 1.91 Å and 1 O at 1.42 Å. Form C, which is 0.01 eV lower, is a pair of O atoms 1.42 Å apart that share one O1 site. Form D, which is 0.01 eV lower, is at (0.11, 0.20, 0.90), with 1 Ru at 1.91 Å and 1 O at 1.42 Å. Energies are counted from the interstitial's lowest form. The interstitial's lowest hops are one from form B to form B, in which 2 atoms move together, by 0.78 and 0.78 Å, with its saddle at 0.36 eV; one from form C to form D, in which 3 atoms move together, by 2.95, 0.76 and 0.75 Å, at 0.66 eV; one from form B to form C, in which 3 atoms move together, by 2.96, 0.78 and 0.75 Å, at 0.66 eV; one from form C to form C, in which 3 atoms move together, by 2.34, 0.75 and 0.75 Å, at 0.66 eV; one from form D to form D, in which 2 atoms move together, by 2.94 and 0.76 Å, at 0.66 eV. Of 40 candidate hops, 8 were followed to a saddle, and 1 of those proved to be several hops in a row. As the potential relaxes them, without DFT, the hops that it followed to a saddle cross the crystal along a at 0.66 eV, which is at best an upper limit. That figure doesn't count as a value. Halfway along, and roughly relaxed by the potential in the smaller cell, one hop whose saddle wasn't reached lies at 0.14 eV. The search broke down there, so that is no result. Its band had its highest image at 1.56 eV when given up, which is no result either. Every barrier, place, length and energy here, but the perfect crystal's, comes from structures that the learned potential relaxed and DFT didn't. Fixed settings of the search for hops, unless a run says otherwise: BFGS relaxes the defect's forms to 0.015 eV/Å or for 150 steps, whichever comes first. A band starts with 5 to 9 images between its ends, and has springs of 1 eV/Å² and the improved tangent. FIRE moves it to 0.3 eV/Å or for 25 steps, and then, with its top image climbing and looser limits for the others, to 0.04 eV/Å or for 80 steps. A band that passes a resting place is split there. A top image that hasn't settled is then moved on its own, by BFGS. A hop is given up if its ends relax to other places, if over 0.12 eV/Å is left on its top image, or if an atom jumps over 2.2 Å between images. In a larger cell BFGS relaxes each form and saddle to 0.01 eV/Å or for 110 steps, with a saddle kept from moving along its band. Any band still running 120 minutes into the search is stopped, and so is any relaxation at 180 minutes. Within one search, any second potential only recalculates the energies, with no atom moved, and its figures aren't given here.", "The remaining notes are on the crystal's structure and ground state.", "The ground state leaves out spin–orbit coupling, which is strong on Ru, and can change or remove the moments, and with them the order and any gap."]}, "run_times": {"this_calculation": ["The learned potential PET-OMat, relaxations and nudged elastic bands for an interstitial's hops (81 atoms, at least 8 paths, minima and saddles relaxed again with 321 atoms): 39 min on 16 vCPUs (Intel Xeon)."]}}